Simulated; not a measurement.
{"material": "amorphous Si₇₃Mg₁₅Y₁₂ oxide", "family": "silicate glasses and oxynitrides", "design": {"base": "Si", "second": "Y", "second_percent": 12, "third": "Mg", "third_percent": 15, "fourth": null, "fourth_percent": 0, "nitrogen": 0}, "nominal_atomic_percent": {"Mg": 5.38, "O": 64.16, "Si": 26.16, "Y": 4.3}, "method": "One cell of this glass, which learned potentials quenched from the melt and DFT then relaxed. One cell's values scatter about the glass's. Springs kept the hot anions from pairing. So fast a quench leaves more disorder than a real glass has, and the composition may really crystallise or unmix. VASP then calculated the cells in r²SCAN+rVV10 at one k-point, without spin. A cell counts as relaxed if no force is over 0.15 eV/Å. A learned potential proposes how the ions follow a strain or a field, and directions in which it slides are pinned. That can leave one cell's modulus a fifth too high. The moduli are Voigt's averages, an upper bound. Neighbours are counted within 1.32 times the cation's usual distance to its three nearest anions, and their means are over the cations. The mean bond length averages each kind of bond's median. The formation energy is from the elements' crystals and molecules, whose runs had their own cutoff and k-meshes, with no correction. The electrons' responses are plain r²SCAN's. The spectrum is of independent electrons on a finer mesh, with the empty bands raised by HSE06's shift. Tauc's line is fitted where α is 30,000 to 200,000 per cm, and no gap is given where it ends well below the cells' lowest transitions. The index is at 633 nm, from ε∞ in a finite field, with that spectrum's dispersion.", "check_against_measurements": {"summary": "Against measurements on dense films and bulk glasses of oxides and oxynitrides, this method's mean error, and its root-mean-square error in a change, were: density 1% low and 5% (45 cases); Young's modulus 18% low and 21% (29 cases); index 1% high and 3% (34 cases); dielectric constant κ 3% low and 37% (76 cases); Tauc gap 13% low and 23% (31 cases, and 1 with no value). Over amorphous materials of all sorts, they were 1% high and 2% for 50 bond lengths, and 1% high and 13% for 53 coordination numbers. No formation energy or thermal conductivity was compared.", "properties": {"density": {"bar": "met", "least_change_taken_as_resolved": "12%"}, "Young's modulus": {"bar": "missed, with an error in a change of 21% (23% among films), against a bar of 11% and 64% for predicting no change", "least_change_taken_as_resolved": "26%"}, "refractive index": {"bar": "missed, with an error in a change of 4.1% among films, against a bar of 3.5% and 19% for predicting no change", "least_change_taken_as_resolved": "7%"}, "dielectric constant κ": {"bar": "missed, with an error in a change of 37% (45% among films), against a bar of 15% and 90% for predicting no change", "least_change_taken_as_resolved": "45%"}, "Tauc gap": {"bar": "missed, with an error in a change of 23%, against a bar of 9% and 39% for predicting no change", "least_change_taken_as_resolved": "26%"}, "mean bond length": {"bar": "missed, with an error in a change of 2.7% among films, against a bar of 2% and 22% for predicting no change", "least_change_taken_as_resolved": "4%"}, "mean coordination number": {"bar": "missed, with an error in a change of 13% (15% among films), against a bar of 10% and 69% for predicting no change", "least_change_taken_as_resolved": "17%"}}}, "atoms_in_the_cell": {"Mg": 6, "O": 64, "Si": 26, "Y": 4}, "density_g_per_cm3": 2.834, "youngs_modulus_gpa": 87.49, "mean_coordination": 4.444, "mean_bond_length_angstrom": 1.812, "formation_energy_ev_per_atom": -3.067, "static_dielectric_constant": 6.119, "refractive_index": 1.583, "tauc_gap_ev": 6.632, "bulk_modulus_gpa": 57.096, "shear_modulus_gpa": 35.147, "electronic_dielectric_constant": 2.473, "hse06_gap_between_levels_at_gamma_ev": 5.878, "failures": [], "structure_from_the_learned_potential": {"cubic_cell_side_angstrom": 11.007, "positions_angstrom": {"Mg": [[0.836, 8.45, 6.788], [5.526, 5.219, 5.125], [10.25, 4.011, 10.883], [1.496, 10.726, 4.635], [3.153, 2.221, 3.463], [5.679, 2.442, 6.014]], "O": [[8.633, 7.601, 4.294], [1.507, 2.586, 6.962], [2.638, 7.953, 10.356], [2.152, 8.618, 5.031], [6.878, 1.84, 1.906], [4.948, 4.761, 3.257], [0.136, 6.6, 4.169], [9.634, 2.851, 3.107], [0.823, 5.161, 0.23], [6.622, 4.021, 9.194], [0.527, 9.47, 0.556], [6.436, 4.258, 6.573], [4.997, 7.008, 10.039], [10.016, 4.994, 5.885], [0.598, 2.794, 0.997], [9.284, 9.571, 10.056], [10.519, 7.145, 7.328], [0.784, 9.253, 9.001], [5.176, 3.375, 1.247], [4.131, 8.752, 3.594], [7.149, 0.26, 9.71], [3.233, 10.373, 9.38], [0.412, 10.347, 6.192], [1.627, 5.596, 6.011], [2.946, 3.436, 10.867], [1.11, 1.614, 3.35], [0.017, 4.642, 8.246], [2.545, 4.181, 2.283], [6.731, 9.329, 5.236], [3.079, 6.364, 3.751], [2.834, 1.113, 5.145], [4.565, 8.675, 1.002], [8.554, 3.912, 0.899], [7.243, 3.974, 3.239], [3.495, 3.651, 5.753], [9.273, 5.502, 2.795], [0.871, 2.584, 9.353], [7.814, 10.474, 1.098], [2.701, 8.372, 7.64], [8.596, 5.241, 8.013], [6.45, 0.706, 6.259], [2.654, 4.52, 8.143], [10.412, 1.642, 5.298], [10.194, 1.007, 7.861], [9.332, 2.502, 9.885], [5.455, 8.947, 8.102], [6.52, 6.581, 8.109], [3.76, 6.207, 1.188], [5.165, 2.369, 3.943], [5.547, 10.632, 2.421], [6.098, 6.996, 5.05], [4.178, 1.755, 7.322], [0.613, 10.209, 2.932], [6.576, 8.256, 2.782], [10.172, 7.967, 2.218], [3.287, 1.475, 1.541], [1.857, 8.065, 2.313], [4.961, 1.679, 10.349], [7.719, 0.207, 3.78], [0.006, 0.465, 10.3], [8.848, 10.665, 6.066], [4.166, 6.048, 6.438], [0.684, 3.892, 4.302], [6.996, 8.613, 10.155]], "Si": [[8.685, 4.024, 2.49], [5.889, 3.187, 2.746], [2.459, 9.003, 9.109], [6.989, 4.973, 7.965], [2.956, 2.148, 6.359], [1.277, 3.648, 8.21], [5.215, 9.063, 2.405], [10.839, 9.844, 10.146], [7.767, 10.008, 10.507], [3.001, 5.0, 6.62], [6.056, 7.784, 9.095], [4.076, 2.425, 0.445], [10.528, 1.666, 9.273], [0.48, 8.871, 2.065], [3.938, 7.435, 0.151], [9.758, 6.903, 3.367], [7.033, 0.286, 2.31], [10.239, 0.412, 6.354], [7.075, 8.002, 4.321], [10.014, 5.653, 7.397], [0.364, 5.262, 5.067], [10.925, 2.487, 4.012], [7.414, 10.827, 5.354], [3.629, 5.379, 2.564], [2.69, 7.933, 3.687], [1.707, 3.985, 0.804]], "Y": [[1.209, 0.788, 1.32], [7.179, 2.567, 10.606], [4.498, 8.162, 6.27], [5.084, 0.237, 8.663]]}}, "structure_relaxed_by_dft": {"cubic_cell_side_angstrom": 10.974, "positions_angstrom": {"Mg": [[0.837, 8.423, 6.76], [5.505, 5.191, 5.119], [10.202, 4.03, 10.853], [1.507, 10.681, 4.618], [3.141, 2.213, 3.455], [5.698, 2.431, 5.988]], "O": [[8.603, 7.59, 4.289], [1.511, 2.56, 6.936], [2.591, 7.91, 10.319], [2.146, 8.595, 5.015], [6.873, 1.85, 1.906], [4.934, 4.734, 3.246], [0.142, 6.608, 4.184], [9.599, 2.827, 3.093], [0.803, 5.171, 0.243], [6.562, 4.025, 9.182], [0.521, 9.431, 0.539], [6.437, 4.244, 6.553], [4.958, 6.99, 9.974], [9.978, 4.995, 5.886], [0.576, 2.793, 0.992], [9.246, 9.507, 10.007], [10.493, 7.129, 7.345], [0.776, 9.245, 8.949], [5.171, 3.374, 1.237], [4.113, 8.745, 3.562], [7.142, 0.274, 9.684], [3.223, 10.337, 9.363], [0.438, 10.319, 6.182], [1.628, 5.584, 6.017], [2.928, 3.45, 10.838], [1.109, 1.608, 3.346], [0.029, 4.609, 8.232], [2.523, 4.169, 2.288], [6.685, 9.302, 5.205], [3.084, 6.346, 3.755], [2.846, 1.089, 5.124], [4.528, 8.658, 0.971], [8.511, 3.928, 0.899], [7.224, 3.967, 3.252], [3.488, 3.644, 5.732], [9.271, 5.476, 2.812], [0.889, 2.543, 9.33], [7.828, 10.453, 1.096], [2.694, 8.343, 7.605], [8.578, 5.202, 8.034], [6.472, 0.712, 6.249], [2.666, 4.487, 8.138], [10.359, 1.639, 5.291], [10.145, 0.99, 7.845], [9.3, 2.527, 9.845], [5.438, 8.936, 8.056], [6.526, 6.576, 8.072], [3.755, 6.179, 1.179], [5.151, 2.351, 3.936], [5.539, 10.612, 2.38], [6.058, 6.965, 5.003], [4.191, 1.741, 7.291], [0.622, 10.166, 2.921], [6.558, 8.231, 2.744], [10.128, 7.941, 2.201], [3.27, 1.481, 1.533], [1.847, 8.011, 2.288], [4.944, 1.683, 10.311], [7.72, 0.197, 3.765], [10.933, 0.461, 10.288], [8.842, 10.578, 6.043], [4.175, 6.031, 6.442], [0.672, 3.888, 4.299], [6.942, 8.6, 10.14]], "Si": [[8.658, 4.014, 2.492], [5.872, 3.186, 2.743], [2.441, 8.971, 9.074], [6.968, 4.962, 7.951], [2.964, 2.132, 6.334], [1.288, 3.615, 8.192], [5.197, 9.043, 2.369], [10.794, 9.808, 10.103], [7.748, 9.979, 10.475], [3.006, 4.989, 6.621], [6.033, 7.772, 9.051], [4.06, 2.434, 0.439], [10.486, 1.664, 9.248], [0.478, 8.833, 2.045], [3.905, 7.403, 0.132], [9.732, 6.89, 3.368], [7.029, 0.293, 2.299], [10.213, 0.396, 6.339], [7.04, 7.976, 4.292], [9.988, 5.635, 7.409], [0.364, 5.258, 5.071], [10.888, 2.479, 4.007], [7.409, 10.779, 5.338], [3.614, 5.361, 2.56], [2.681, 7.911, 3.668], [1.684, 3.987, 0.81]], "Y": [[1.194, 0.786, 1.31], [7.153, 2.571, 10.577], [4.473, 8.151, 6.229], [5.075, 0.235, 8.649]]}}, "run_times": ["melt and quench on the learned potential PET-MAD-S 1.6 (with VASP's single points, to correct its pressure), 6 runs (98 to 103 atoms): 7,668 to 8,229 s each on 4 vCPUs (AMD EPYC).", "r²SCAN+rVV10 relaxation in VASP, 6 runs (98 to 103 atoms): 301 to 908 s each on 16 vCPUs (AMD EPYC, Intel Xeon).", "r²SCAN response to a field in VASP, 4 runs (98 to 100 atoms): 1,310 to 2,576 s each on 16 vCPUs (AMD EPYC).", "r²SCAN response to a field in VASP (again, by damped steps, as the Born charges had missed their sum rule) (98 atoms): 2,973 s on 16 vCPUs (AMD EPYC).", "r²SCAN+rVV10 force constants in VASP, 4 runs (98 to 100 atoms): 659 to 841 s each on 16 vCPUs (AMD EPYC).", "r²SCAN+rVV10 elastic constants in VASP, 6 runs (98 to 103 atoms): 738 to 1,016 s each on 16 vCPUs (AMD EPYC, Intel Xeon).", "HSE06 levels in VASP, 4 runs (98 to 100 atoms): 100 to 191 s each on 16 vCPUs (AMD EPYC, Intel Xeon).", "r²SCAN optical spectrum in VASP, 4 runs (98 to 100 atoms): 357 to 880 s each on 16 vCPUs (AMD EPYC, Intel Xeon)."]}